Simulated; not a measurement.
{"formula": "La2YZrO", "space_group": "P4/mmm", "property": "optical response and colour of a metal", "method": {"name": "r²SCAN+rVV10", "program": "dft", "known_error": "In our tests on 21 metals, its reflectance near 633 nm missed the measured one by 4 percentage points in the median, but by 19 to 28 in copper, TiN and AuAl₂, and in an earlier test by 38 in VN."}, "notes": ["The spectrum is that of independent particles, without local fields or spin–orbit coupling. The free electrons' damping isn't calculated, but taken as 0.1 eV. The transitions between bands are smeared by 0.1 eV, and their lifetimes, which would smooth peaks and dips, are left out.", "A reflectance is a flat surface's at normal incidence, and the colour is that of its mirror reflection in daylight. They and ε are means over polarisations. The film is free-standing and has that mean ε, and the sunlight is AM1.5G. The sphere is far smaller than the wavelength, and a value for a range is a mean over photon energy.", "These are the figures of the magnetic order that is given, and can change much with that order. The plasma energy and colour can be far off if the moments are false. r²SCAN+rVV10 misplaces the f levels of La, so the transitions from or to them are unreliable.", "The lowest plasmon is taken as the first energy at which ε₁ rises through zero with an ε₂ under 2, or under 5 if that zero is sharp. The strongest peak of energy loss can lie far higher. Over 8 eV ε₁ often grazes zero, so the plasmon can be many eV wide, and another zero could have counted. Its energy hasn't been tested against measurement."], "caution": "The crystal's structure or ground state is in some doubt; see the notes after the results.", "structure": {"cell": {"a": 5.223, "c": 4.579}, "sites": [["La", "2e", 0, 0.5, 0.5], ["Y", "1a", 0, 0, 0], ["Zr", "1c", 0.5, 0.5, 0], ["O", "1b", 0, 0, 0.5]], "relaxed_in": "r²SCAN+rVV10", "starting_structure": "a calculated one from the Alexandria database"}, "values": {"unscreened_plasma_energy_of_free_electrons_eV": 3.14, "polarisation_of_plasmon_and_onset": "none, as they are those of the mean ε", "lowest_plasmon_eV": 9.6, "interband_onset_eV": null, "reflectance_percent": {"450 nm": 59, "550 nm": 63, "633 nm": 66, "650 nm": 66}, "permittivity_at_633_nm": {"ε1": -11, "ε2": 19}, "interband_ε2": {"0.5 eV": 59, "0.75 eV": 60, "1 eV": 43, "1.25 eV": 41, "1.5 eV": 32, "2 eV": 18, "3 eV": 9.6, "5 eV": 5.0}, "plasmonic_quality_−ε1/ε2_at_633_nm": 0.54, "colour_CIELAB": {"L*": 83, "a*": 1, "b*": 3, "C*": 3}, "sunlight_absorbed_by_an_opaque_piece_percent": 35, "daylight_through_a_10_nm_film_percent": 26, "width_of_hyperbolic_range_eV": 0.0, "absorption_of_a_small_sphere_in_water_um2_per_um3": {"400 to 700 nm": 19, "700 to 1350 nm": 4.1}, "mean_interband_ε2_from_800_to_2500_nm": 47}, "ground_state": {"method": "r²SCAN+rVV10", "program": "dft", "energy_above_hull_meV_per_atom": 100, "magnetic_order": "antiferromagnetic"}, "notes_on_the_results": {"notes": ["The free electrons' plasma energy is 3.14 eV (3.1 across c and 3.2 along c). The mean ε₁ first rises through zero at 0.47 eV, but with an ε₂ of 67 that is too damped to count as a plasmon. The lowest zero that is sharp, or has little loss, is the plasmon at 9.60 eV.", "The mean ε₂ of the transitions between bands is already over 1 at 0.3 eV, the lowest energy that is looked at, so no onset is given. A clear window, in which it stays under 1 just above the plasmon, is looked for only where the plasmon lies under 5 eV.", "Between 0.5 and 5 eV, a small sphere of it in water absorbs with its most prominent peak at 4.34 eV, where its cross-section for each volume is 96 μm² per μm³ and ε is −1.8 + 3.7i. The sphere's plasmon needs ε₁ near −3.5 and a small ε₂.", "From 7.34 eV to 8 eV, the highest that is looked at, ε₁ is negative for one polarisation and positive for another, and that is the widest of several such stretches. But to count as hyperbolic it has to be larger in size than ε₂ in both, and no such range is 0.05 eV wide. Within that stretch it comes nearest at 7.99 eV, where ε is 0.38 + 2.5i across c and −0.86 + 1.6i along c.", "The remaining notes are on the crystal's structure and ground state.", "Only some starts reach its moments, and DFT often gives such a metal moments that the real one lacks, so this one's may not be real."]}, "run_times": {"this_property": ["r²SCAN+rVV10 single point with independent-particle optics (10 atoms, 350 k-points, 175-point k-mesh for the optics, 191 bands, k·p interpolation between the k-points, spin-polarised): 1.8 min on 16 vCPUs (Intel Xeon)."]}}